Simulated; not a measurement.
{"formula": "Ag2BiTe3", "space_group": "P2_1/m", "property": "one free layer's structure and bands, and the energy to peel it off the crystal", "method": {"name": "r²SCAN+rVV10", "program": "dft", "known_error": "In our tests its exfoliation energies lay within the wide scatter of measurements for three crystals and 35% under the one measurement for a fourth, and of gapless layers only graphene has been compared, whose work function it put 0.3 eV too low."}, "notes": ["Energies are for each Å² that the layer has in the crystal.", "The layer's values leave out spin–orbit coupling.", "The shortest contact between the crystal's layers is Te–Te.", "The layer was relaxed with about 14 Å of vacuum between its images, keeping its symmetry, and wasn't tested for distortions or unstable vibrations. Its cell is converged to about 0.3% by its stress, with any steps made between relaxations in fixed cells.", "The space group and the ground state are the bulk crystal's, as are the sizes of the errors in the later notes, though their warnings about the method hold for the layer too."], "values": {"exfoliation_energy_meV_per_Å2": 23.1, "exfoliation_energy_meV_per_atom": 106, "layer_band_gap_eV": 0.0, "layer_states_at_fermi_level_per_eV_per_atom": 0.34, "layer_work_function_eV": 5.35, "layer_magnetic_order": "none", "layer_thickness_between_outermost_nuclei_Å": 4.23, "layer_strain_when_freed_percent": {"least": -7.1, "greatest": 3.5}, "layer_spacing_in_the_crystal_Å": 6.38, "shortest_contact_between_layers_Å": 3.33}, "structure": {"free_layer": {"layer_group_in_its_standard_setting": "p2_1/m11", "cell": {"a": 4.049, "b": 13.143, "gamma": 90.0}, "columns": ["element", "x", "y", "height_Å"], "atoms": [["Ag", 0.75, 0.9569, -0.87], ["Ag", 0.25, 0.4223, -0.052], ["Ag", 0.75, 0.5777, 0.052], ["Ag", 0.25, 0.0431, 0.87], ["Bi", 0.75, 0.224, -0.582], ["Bi", 0.25, 0.776, 0.582], ["Te", 0.25, 0.0708, -2.113], ["Te", 0.75, 0.4246, -2.022], ["Te", 0.75, 0.7497, -1.704], ["Te", 0.25, 0.2503, 1.704], ["Te", 0.25, 0.5754, 2.022], ["Te", 0.75, 0.9292, 2.113]], "relaxed_in": "r²SCAN+rVV10"}, "bulk_crystal": {"cell": {"a": 7.646, "b": 4.36, "c": 10.617, "beta": 93.56}, "sites": [["Ag", "2e", 0.0584, 0.25, 0.4122], ["Ag", "2e", 0.5654, 0.25, 0.0869], ["Bi", "2e", 0.2528, 0.25, 0.7038], ["Te", "2e", 0.624, 0.25, 0.8271], ["Te", "2e", 0.7145, 0.25, 0.5239], ["Te", "2e", 0.9389, 0.25, 0.15]], "relaxed_in": "r²SCAN+rVV10", "starting_structure": "a calculated one from the Alexandria database"}}, "ground_state": {"method": "r²SCAN+rVV10", "program": "dft", "energy_above_hull_meV_per_atom": 122, "magnetic_order": "none"}, "run_times": {"this_property": ["r²SCAN+rVV10 single point, 11 runs (12 atoms): from 18 s (70 k-points, cell with vacuum) to 95 s (715 k-points) on 16 vCPUs, summing to 10 min.", "r²SCAN+rVV10 relaxation in a fixed cell, 8 runs (12 atoms, 65 k-points, cell with vacuum): from 15 s to 1.7 min (both of those: 5 steps) on 16 vCPUs, summing to 4.7 min.", "r²SCAN+rVV10 single point with band energies (12 atoms, 70 k-points, bands at 88 k-points, cell with vacuum): 39 s on 16 vCPUs (AMD EPYC).", "Together these used 4.2 vCPU-hours."]}}